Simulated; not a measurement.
{"formula": "Cs4K3NaF8", "space_group": "R-3m", "property": "refractive index and optical absorption", "method": {"name": "r²SCAN by independent particles, moved to HSE06's gap, without excitons, local fields, phonons or spin–orbit coupling", "program": "dft", "known_error": "In our tests on 54 crystals with direct gaps over 1.2 eV, it missed the refractive index measured below the gap by 3% on average, while Abbe numbers were about a quarter too high, and absorption near the edge was often only half the measured."}, "notes": ["The onsets rest on HSE06's gap, which is too narrow in such halides, and leave out excitons, which lower a real edge and so take back part of that error. In our tests on five, that gap lay from 1.5 eV under the measured edge of absorption to 0.3 above it.", "The remaining notes are on the crystal's structure and ground state.", "The gap of a halide in r²SCAN is typically 25 to 35% too narrow, by our tests."], "structure": {"cell": {"a": 7.871, "c": 19.567}, "sites": [["Cs", "3a", 0, 0, 0], ["Cs", "9e", 0.5, 0, 0], ["K", "9d", 0.5, 0, 0.5], ["Na", "3b", 0, 0, 0.5], ["F", "6c", 0, 0, 0.2386], ["F", "18h", 0.16, 0.84, 0.5702]], "relaxed_in": "r²SCAN", "starting_structure": "a calculated one from the Alexandria database"}, "values": {"refractive_index_at_long_wavelengths": 1.48, "electronic_permittivity": 2.19, "refractive_index_at_589_nm": 1.49, "refractive_index_at_589_nm_by_polarisation": {"across c": 1.49, "along c": 1.48}, "birefringence_at_long_wavelengths": 0.007, "birefringence_at_589_nm": 0.007, "abbe_number": 80, "onset_of_direct_absorption_at_1_per_μm_eV": 7.71, "onset_above_band_gap_eV": 0.16, "onset_of_direct_absorption_at_10_per_μm_eV": 8.46, "direct_absorption_at_589_nm_per_μm": 0, "efficiency_of_an_ideal_solar_cell_0.5_μm_thick_by_direct_absorption_percent": 0.0}, "ground_state": {"method": "r²SCAN", "program": "dft", "energy_above_hull_meV_per_atom": 57, "magnetic_order": "none"}, "notes_on_the_results": {"notes": ["Every transition is moved up by 1.17 eV, which makes the least direct gap 7.55 eV, as in HSE06. That is also its band gap. The calculated cell is nearly 4 copies of a smaller one, whose bands it folds together, so the least direct gap here may be an indirect gap of that smaller cell.", "The transition across r²SCAN's least direct gap, at Γ in this cell's folded zone, is weak: its Kane energy 2|p|²/m is 0.09 eV, as a mean over polarisations (0.13 across c and 0.00 along c). That is summed over the 2 transitions within about 0.03 eV of the lowest. The first transition at that point whose mean Kane energy is 1 eV or more lies 0.07 eV higher.", "Some polarisation reaches 1 per μm at 7.63 eV, and at 7.77 eV all of them do, a spread of 0.14 eV. By axis, it is first reached at 7.77 eV across c and 7.63 eV along c.", "Up to 15 eV, the mean ε₂, smoothed by 0.1 eV, has peaks of 1.9 at 10.8 eV and 3.0 at 13.6 eV."]}, "run_times": {"this_property": ["HSE06 single point with band energies (16 atoms, 16 k-points, bands at 2 k-points): 27 s on 16 vCPUs (Intel Xeon).", "r²SCAN single point with independent-particle optics (16 atoms, 4×4×4 k-mesh, 135 bands, k·p interpolation between the k-points): 88 s on 4 vCPUs (Intel Xeon).", "r²SCAN single point with independent-particle optics (16 atoms, 4×4×4 k-mesh, 1 k-point for the optics, 43 empty bands): 26 s on 4 vCPUs (Intel Xeon).", "Together these used 15 vCPU-minutes."]}}